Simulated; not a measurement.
{"formula": "BaCaZn2Sn2", "space_group": "P-3m1", "property": "band gap", "method": {"name": "HSE06, without phonons or spin–orbit coupling, but for the values that name the coupling", "program": "dft", "known_error": "In our tests HSE06 closed several narrow gaps, of up to 0.3 eV, and an optical one of 0.75 eV. A zero can also be false where the real crystal has a lower symmetry."}, "structure": {"cell": {"a": 4.634, "c": 9.01}, "sites": [["Ba", "1a", 0, 0, 0], ["Ca", "1b", 0, 0, 0.5], ["Zn", "2d", "1/3", "2/3", 0.2964], ["Sn", "2d", "1/3", "2/3", 0.7281]], "relaxed_in": "r²SCAN", "starting_structure": "a calculated one from the Open Quantum Materials Database"}, "values": {"band_gap_eV": 0.0, "band_gap_with_spin_orbit_eV": 0.0}, "ground_state": {"method": "r²SCAN", "program": "dft", "energy_above_hull_meV_per_atom": 5, "band_gap_eV": 0.0, "band_gap_with_spin_orbit_eV": 0.0, "magnetic_order": "none"}, "notes_on_the_results": {"notes": ["The valence and conduction bands overlap, by at least 0.38 eV.", "When HSE06 is made self-consistent with spin–orbit coupling, any gap is still under 0.05 eV."]}, "run_times": {"this_property": ["HSE06 single point with band energies (6 atoms, 108 k-points, bands at 4 k-points): 24 s on 16 vCPUs (Intel Xeon).", "HSE06+SOC single point (6 atoms, 108 k-points): 2.9 min on 16 vCPUs (Intel Xeon).", "Together these used 53 vCPU-minutes."]}}